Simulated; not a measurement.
{"formula": "Sc10Si3Sb3", "space_group": "P-62m", "property": "Mössbauer parameters", "of": {"nucleus": "121Sb"}, "method": {"name": "r²SCAN", "program": "dft", "known_error": "In our tests its isomer shifts missed 16 measured ones by 0.5 mm/s on average, and its quadrupole couplings missed 83 measured ones of various elements, three of them Sb's, by 10% in the median."}, "notes": ["The parameters are for atoms at rest. Velocities are for the γ ray of 37.13 keV. The coupling is eQVzz, for the ground level's tabulated quadrupole moment Q of −543 mb (Stone, IAEA, INDC(NDS)-0833, 2021).", "The isomer shift is against InSb, from the density at the nucleus by a straight line that is fitted to the measured shifts of 16 sites. In our tests that line put InSb itself at +0.47 mm/s, and not at zero. How well it ranks similar crystals hasn't been tested.", "Spin–orbit coupling is left out, which can move the gradients at and beside Sb. In our tests it moved some heavy elements' by next to nothing, and Bi's in Bi₂Se₃ by over half."], "values": {"sites": {"Sb": {"isomer_shift_mm_per_s": 1.71, "quadrupole_coupling_mm_per_s": -4.88, "Vzz_1e21_V_per_m2": 11.1, "asymmetry": 0.1, "Vzz_axis": "along c"}}}, "structure": {"cell": {"a": 8.153, "c": 5.9}, "sites": [["Sc", "3f", 0.2444, 0, 0], ["Sc", "3g", 0.759, 0, 0.5], ["Sc", "4h", "1/3", "2/3", 0.237], ["Si", "3f", 0.6129, 0, 0], ["Sb", "3g", 0.3952, 0, 0.5]], "relaxed_in": "r²SCAN", "starting_structure": "a calculated one, made by putting other elements into a structure from the Materials Project or the Crystallography Open Database and relaxing it with the learned potential PET-OMat"}, "ground_state": {"method": "r²SCAN", "program": "dft", "energy_above_hull_meV_per_atom": 24, "magnetic_order": "none"}, "notes_on_the_results": {"notes": ["By Löwdin's projections, Sb's valence shell holds 1.52 s and 4.00 p electrons, of which the p orbital along the axis of Vzz holds 1.28 electrons, and the two across it 1.36 each on average. These counts move charge from anions to cations, so they compare only between sites with like neighbours, and to about 0.03 electron. In our tests an imbalance of under 0.2 electron followed the gradient poorly. In a few test crystals an s electron was worth about −19 mm/s of shift, and a p electron +1."]}, "run_times": {"this_property": ["r²SCAN single point with electric field gradients (16 atoms, 704 k-points): 22 s on 16 vCPUs (AMD EPYC).", "r²SCAN single point with electric field gradients (16 atoms, 324 k-points): 42 s on 4 vCPUs (Intel Xeon).", "r²SCAN single point (16 atoms, 324 k-points): 50 s on 4 vCPUs (Intel Xeon).", "Together these used 12 vCPU-minutes."]}}